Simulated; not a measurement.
{"formula": "Ca4Cu2Au5", "space_group": "P2/m", "property": "Mössbauer parameters", "of": {"nucleus": "197Au"}, "method": {"name": "r²SCAN", "program": "dft", "known_error": "Those of linear gold(I) were 11 to 38% too small, and those of square-planar gold(III) up to 1.9 mm/s off, most of all where the measured one is near zero."}, "notes": ["Spin–orbit coupling is left out, which can move the gradients at and beside Au. In our tests it moved some heavy elements' by next to nothing, and Bi's in Bi₂Se₃ by over half.", "Where the asymmetry is near 1, the signs and Vzz's axis say little.", "The line was fitted to shifts from −1.47 to +2.45 mm/s, so one outside that range may be further off."], "structure": {"cell": {"a": 7.206, "b": 4.004, "c": 8.363, "beta": 90.58}, "sites": [["Ca", "2m", 0.2441, 0, 0.6098], ["Ca", "2m", 0.2812, 0, 0.1309], ["Cu", "2n", 0.425, 0.5, 0.3753], ["Au", "1b", 0, 0.5, 0], ["Au", "2n", 0.072, 0.5, 0.3418], ["Au", "2n", 0.366, 0.5, 0.8671]], "relaxed_in": "r²SCAN", "starting_structure": "a calculated one from the Alexandria database"}, "values": {"sites": {"Au1": {"isomer_shift_mm_per_s": null, "quadrupole_splitting_mm_per_s": 3.44, "Vzz_1e21_V_per_m2": 29.2, "asymmetry": 0.83, "Vzz_axis": "along b"}, "Au2": {"isomer_shift_mm_per_s": null, "quadrupole_splitting_mm_per_s": 2.71, "Vzz_1e21_V_per_m2": 23.8, "asymmetry": 0.69, "Vzz_axis": "along b"}, "Au3": {"isomer_shift_mm_per_s": null, "quadrupole_splitting_mm_per_s": 3.02, "Vzz_1e21_V_per_m2": 25.3, "asymmetry": 0.9, "Vzz_axis": "along b"}}}, "ground_state": {"method": "r²SCAN", "program": "dft", "energy_above_hull_meV_per_atom": 70, "magnetic_order": "none"}, "notes_on_the_results": {"notes": ["The parameters are for atoms at rest. Velocities are for the γ ray of 77.3 keV. The splitting has the sign of eQVzz, for the ground level's tabulated quadrupole moment Q of +547 mb (Stone, IAEA, INDC(NDS)-0833, 2021). A site's number counts its element's sites in the structure's order.", "At Au1 the isomer shift comes out as +4.65 mm/s.", "At Au2 the isomer shift comes out as +5.72 mm/s.", "At Au3 the isomer shift comes out as +5.86 mm/s.", "By Löwdin's projections in the DFT code, Au1's d orbitals hold 9.73 electrons, and dxy + dx²−y² − (dxz + dyz)/2 − dz² is −0.03, with z along the axis of Vzz; Au2's d orbitals hold 9.73 electrons, and dxy + dx²−y² − (dxz + dyz)/2 − dz² is −0.01, with z along the axis of Vzz; Au3's d orbitals hold 9.72 electrons, and dxy + dx²−y² − (dxz + dyz)/2 − dz² is −0.01, with z along the axis of Vzz. These counts move charge from anions to cations, so they compare only between sites with like neighbours, and to about 0.03 electron. A positive imbalance makes Vzz more positive, but uneven p orbitals, which aren't counted, often outweigh it.", "The isomer shift is against a source in Pt, from the density at the nucleus by a straight line that is fitted to the measured shifts of 12 sites. It misses those by nearly a fifth of their range, so the shift isn't given as a value."]}, "run_times": {"this_property": ["r²SCAN single point with electric field gradients (11 atoms, 792 k-points): 34 s on 16 vCPUs (Intel Xeon).", "r²SCAN single point with electric field gradients on a coarser k-mesh as a check (11 atoms, 360 k-points): 44 s on 4 vCPUs (Intel Xeon).", "r²SCAN single point (11 atoms, 360 k-points): 34 s on 16 vCPUs (Intel Xeon).", "Together these used 21 vCPU-minutes."]}}